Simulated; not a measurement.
{"formula": "Cr5Ta3N4", "space_group": "P4mm", "property": "magnetic ground state among collinear orders", "method": {"name": "r²SCAN", "program": "dft", "known_error": "On metals of V to Ni other than oxides and halides in our tests, it told rightly whether a magnet has a net moment or is an antiferromagnet in 82 of 96, made strong magnets' net moments 14% too large on average, and gave moments to 13 of 22 that have no magnetic order. Its competing phases and elements may have used any of our builds. Put on one zero, their energies agreed within 0.13 meV per atom in nine of ten, but about one magnetic run in fifty ended in another state."}, "notes": ["The moments are spins alone, and a site's is that within a sphere whose radius is about 0.4 of its atom's shortest bond.", "A label such as Cr1 counts that element's sites, in the structure's order.", "The values with spin–orbit coupling rest on a further run, with no atom moved and the spins started along c. All the others leave it out.", "Moments that are too large can reverse the polarisation's sign, as they do in iron.", "In our tests r²SCAN made most magnetic metals' net moments too large, a few by over half. A weak moment can be several times too large, and even a large one may not be real.", "r²SCAN puts the magnetic metals Cr, Fe and Co too low in energy beside many of their compounds, so this crystal's energy above the hull may be too high."], "caution": "Some of these results are doubtful; see the notes after them.", "values": {"magnetic_order": "ferrimagnetic", "kind_of_order_is_decided_in_this_method": false, "net_moment_μB_per_formula_unit": 1.58, "magnetisation_T": 0.14, "site_moments_μB": {"Cr1": 1.37, "Cr2": 2.37, "Cr3": -1.08, "Cr4": -1.89, "Cr5": 1.05, "Ta1": -0.1, "Ta2": 0.09, "Ta3": -0.13}, "spin_polarisation_at_fermi_level_percent": -14, "with_spin_orbit": {"sizes_of_spin_moments_μB": {"Cr": {"from": 1.05, "to": 2.35}}, "net_spin_moment_μB_per_formula_unit": 1.53}, "without_it_on_the_same_k_points": {"sizes_of_spin_moments_μB": {"Cr": {"from": 1.05, "to": 2.35}}, "net_spin_moment_μB_per_formula_unit": 1.52}, "list_of_orders": [{"order": "the ground state's order (spins opposed in all of the Cr3–Cr5 pairs at 2.48 Å, all of the Cr2–Cr4 pairs at 2.75 Å, none of the Cr1–Cr1 pairs at 3.00 Å, all of the Cr2–Cr3 pairs at 4.17 Å, none of the Cr2–Cr2 pairs at 4.24 Å and none of the Cr1–Cr5 pairs at 6.48 Å)", "energy_meV_per_magnetic_atom": -4.7}, {"order": "spins opposed in all of the Cr3–Cr5 pairs at 2.48 Å, all of the Cr2–Cr4 pairs at 2.75 Å, none of the Cr1–Cr1 pairs at 3.00 Å, none of the Cr2–Cr3 pairs at 4.17 Å, none of the Cr2–Cr2 pairs at 4.24 Å and none of the Cr1–Cr5 pairs at 6.48 Å", "energy_meV_per_magnetic_atom": -2.2}, {"order": "spins opposed in all of the Cr3–Cr5 pairs at 2.48 Å, all of the Cr2–Cr4 pairs at 2.75 Å, none of the Cr1–Cr1 pairs at 3.00 Å, all of the Cr2–Cr3 pairs at 4.17 Å, none of the Cr2–Cr2 pairs at 4.24 Å and all of the Cr1–Cr5 pairs at 6.48 Å", "energy_meV_per_magnetic_atom": -2.1}, {"order": "spins opposed in all of the Cr3–Cr5 pairs at 2.48 Å, all of the Cr2–Cr4 pairs at 2.75 Å, none of the Cr1–Cr1 pairs at 3.00 Å, none of the Cr2–Cr3 pairs at 4.17 Å, none of the Cr2–Cr2 pairs at 4.24 Å and all of the Cr1–Cr5 pairs at 6.48 Å", "energy_meV_per_magnetic_atom": 0}]}, "structure": {"cell": {"a": 2.997, "c": 14.641}, "sites": [["Cr", "1a", 0, 0, 0], ["Cr", "1a", 0, 0, 0.2088], ["Cr", "1a", 0, 0, 0.4938], ["Cr", "1b", 0.5, 0.5, 0.0894], ["Cr", "1b", 0.5, 0.5, 0.5822], ["Ta", "1a", 0, 0, 0.7], ["Ta", "1b", 0.5, 0.5, 0.3722], ["Ta", "1b", 0.5, 0.5, 0.8811], ["N", "1a", 0, 0, 0.3532], ["N", "1a", 0, 0, 0.8578], ["N", "1b", 0.5, 0.5, 0.2213], ["N", "1b", 0.5, 0.5, 0.7244]], "relaxed_in": "r²SCAN", "starting_structure": "a calculated one from the Materials Project"}, "ground_state": {"method": "r²SCAN", "program": "dft", "energy_above_hull_meV_per_atom": 69}, "notes_on_the_results": {"notes": ["By their coarse meshes of k-points, the list's energies can be several meV off.", "The polarisation is averaged over about 0.1 eV, and is negative since it favours the minority spin.", "The magnetic order is undecided, since the lowest states are too close to rank with confidence. One of them has opposed spins and no net moment, and the values are for another. Spins are opposed in all of the Cr3–Cr5 pairs at 2.48 Å and in all of the Cr1–Cr4 pairs at 2.49 Å. The pairs that N bridges at over 140° are Cr–N–Cr at 4.17 Å (180°), all opposed; and Cr–N–Cr at 4.24 Å (170°), all parallel.", "This is the lowest state found from 49 collinear starts. The list's distances and energies, per Cr, are from rougher runs with fewer k-points, on the structure relaxed from parallel spins. With the two compared states relaxed and with the full k-points, this state lies 3.7 meV per Cr below the state that parallel spins led to. Some spins of a parallel start turned over by themselves, so there is no relaxed parallel state to compare with. The list leaves out further states, from +125 up."]}}